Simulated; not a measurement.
{"formula": "ZnSiO3", "space_group": "C2/c", "property": "Seebeck coefficient against doping and temperature", "of": {"carriers": "electrons"}, "method": {"name": "Boltzmann equation at a constant relaxation time, on r²SCAN's bands with spin–orbit coupling", "program": "The DFT code and BoltzTraP2 26.3.1", "known_error": "In our only tests with gaps over 1 eV in r²SCAN, on three oxides and TiCoSb, whose gaps reach 2.2 eV, it fell short of all 14 measured coefficients, typically by a third."}, "notes": ["BoltzTraP2 interpolated the bands from 155 k-points that symmetry leaves distinct, and misses further points near the edges by about 3 meV.", "Each mass is that of one parabolic band with as many electrons and the same conductivity or Seebeck coefficient.", "The values without an axis are for grains of all orientations side by side. In so low a symmetry the axes are the conductivity's principal ones, which are found anew at each doping and temperature.", "While one sign of carrier conducts, the coefficient depends on how the relaxation time changes with energy, and not on its length. The second set of values has scattering in proportion to the density of states, which in doped crystals missed measurements by more, nearly always falling short, and sometimes had the wrong sign.", "The highest power factor is sought among the dopings of 10¹⁷ to 10²¹ per cm³ that give the coefficient the carriers' own sign, and leave the Fermi level within 0.5 eV of the gap.", "Doping only moves the Fermi level in the static crystal's bands, which is crude at 10²¹ per cm³. Phonon drag and polarons are left out, and whether the crystal can be so doped or so heated isn't calculated.", "The remaining notes are on the crystal's structure and ground state.", "The measured crystal that matches it was made under high pressure, and may be only metastable at normal pressure.", "The gap in r²SCAN is typically 20 to 30% too narrow, by our tests."], "caution": "Some of these results are doubtful; see the notes after them.", "structure": {"cell": {"a": 9.8, "b": 9.204, "c": 5.294, "beta": 111.73}, "sites": [["Zn", "4e", 0, 0.109, 0.25], ["Zn", "4e", 0, 0.7661, 0.25], ["Si", "8f", 0.1976, 0.4154, 0.2334], ["O", "8f", 0.1207, 0.2606, 0.1253], ["O", "8f", 0.1231, 0.0865, 0.644], ["O", "8f", 0.1448, 0.4735, 0.4737]], "relaxed_in": "r²SCAN", "starting_structure": "a calculated one from the Materials Project"}, "values": {"net_doping_per_cm3": [1e+18, 1e+19, 1e+20, 1e+21], "seebeck_coefficient_microvolt_per_K": {"300 K": [-384, -195, -59, null], "600 K": [-474, -279, -110, null], "900 K": [-528, -331, -150, null]}, "seebeck_coefficient_with_scattering_by_density_of_states_microvolt_per_K": {"300 K": [-335, -154, -38, null], "600 K": [-426, -233, -75, null], "900 K": [-478, -282, -108, null]}, "seebeck_coefficient_by_axis_microvolt_per_K": {"best conducting": {"300 K": [-384, -195, -60, null], "600 K": [-474, -279, -110, null], "900 K": [-528, -331, -150, null]}, "second": {"300 K": [-384, -195, -59, null], "600 K": [-474, -279, -110, null], "900 K": [-528, -331, -151, null]}, "third": {"300 K": [-384, -195, -59, null], "600 K": [-474, -279, -110, null], "900 K": [-527, -331, -150, null]}}, "conductivity_over_relaxation_time_1e18_per_ohm_m_s": {"300 K": [0.065, 0.65, 6.2, null], "600 K": [0.064, 0.63, 6.1, null], "900 K": [0.062, 0.62, 6.0, null]}, "conductivity_over_relaxation_time_by_axis_1e18_per_ohm_m_s": {"best conducting": {"300 K": [0.074, 0.74, 7.1, null], "600 K": [0.073, 0.72, 7.0, null], "900 K": [0.071, 0.7, 6.8, null]}, "second": {"300 K": [0.063, 0.63, 6.0, null], "600 K": [0.061, 0.61, 5.9, null], "900 K": [0.06, 0.59, 5.8, null]}, "third": {"300 K": [0.058, 0.58, 5.5, null], "600 K": [0.057, 0.56, 5.4, null], "900 K": [0.055, 0.55, 5.3, null]}}, "fermi_level_above_the_conduction_band_bottom_eV": {"300 K": [-0.05, 0.02, 0.17, null], "600 K": [-0.15, -0.03, 0.16, null], "900 K": [-0.28, -0.1, 0.14, null]}, "conductivity_mass_in_electron_masses": {"300 K": [0.43, 0.43, 0.45, null], "600 K": [0.44, 0.45, 0.46, null], "900 K": [0.46, 0.46, 0.47, null]}, "seebeck_mass_in_electron_masses": {"300 K": [0.43, 0.43, 0.43, null], "600 K": [0.43, 0.43, 0.44, null], "900 K": [0.43, 0.43, 0.44, null]}, "highest_power_factor_over_relaxation_time_1e10_W_per_m_K2_s": {"300 K": 2.7, "600 K": 7.6, "900 K": 14}, "doping_at_that_power_factor_per_cm3": {"300 K": 3e+19, "600 K": 7e+19, "900 K": 1e+20}, "seebeck_coefficient_at_that_power_factor_microvolt_per_K": {"300 K": -130, "600 K": -134, "900 K": -135}, "gap_of_these_bands_eV": 4.21}, "ground_state": {"method": "r²SCAN", "program": "dft", "energy_above_hull_meV_per_atom": 28, "magnetic_order": "none"}, "notes_on_the_results": {"notes": ["The bands have a gap of 4.21 eV, against a gap of 4.21 eV without spin–orbit coupling.", "Within 0.3 eV of their bottom, the conduction bands have minima at Γ (one valley).", "A null Seebeck coefficient at one doping is where the Fermi level would lie over 0.5 eV beyond the gap, which wasn't calculated.", "The remaining notes are on the crystal's structure and ground state.", "The crystal's relaxation began in space group P2_1/c with 40 atoms in the primitive cell, and ended within 0.03 Å of the higher symmetry of space group C2/c."]}, "run_times": {"this_property": ["r²SCAN+SOC single point with band energies, 3 runs (20 atoms, 45 k-points): from 17 s (bands at 41 k-points) to 38 s (bands at 100 k-points) on 16 vCPUs (AMD EPYC), summing to 78 s.", "BoltzTraP2, band interpolation and Boltzmann transport (20 atoms, 12 bands, 155 irreducible k-points): 5 s on 4 vCPUs (AMD EPYC).", "BoltzTraP2, band interpolation and search for valleys (20 atoms, 12 bands, 155 irreducible k-points): 2 s on 4 vCPUs (AMD EPYC).", "Together these used 21 vCPU-minutes."]}}